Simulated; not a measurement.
{"formula": "Sr2PdZn3Ge4", "space_group": "P-4m2", "property": "Bader charges", "method": {"name": "r²SCAN, with Bader's analysis of the density", "program": "our DFT code", "known_error": "In our tests on over 100 crystals, our DFT code's and VASP's mean charges of an element differed by 0.01 e in the median, and by about 0.3 e at most, in perchlorates, where our DFT code's match a calculation with all the electrons."}, "notes": ["Sites are numbered by element in the order of the structure's list, and are given only where an element's atoms differ by 0.05 e or more.", "A Bader charge is not an oxidation state: in a salt it's usually smaller, and in an alloy it also counts how the atoms share the space.", "Our own script averages the atoms' charges, and gives any maximum of the density on a bond between two like atoms of a non-metal or metalloid to those atoms.", "Electrons between the atoms, as in an electride, count as an atom's unless the density has a maximum there."], "values": {"mean_charges_e": {"Sr": 1.39, "Pd": -0.65, "Zn": 0.03, "Ge": -0.55}, "charges_of_unlike_sites_e": {"Zn1": 0.16, "Zn2": -0.04}, "mean_basin_volumes_Å3": {"Sr": 18.7, "Pd": 21.7, "Zn": 16.7, "Ge": 22.9}}, "structure": {"cell": {"a": 4.39, "c": 10.441}, "sites": [["Sr", "2g", 0, 0.5, 0.2479], ["Pd", "1a", 0, 0, 0], ["Zn", "1b", 0.5, 0.5, 0], ["Zn", "2g", 0, 0.5, 0.6328], ["Ge", "1c", 0.5, 0.5, 0.5], ["Ge", "1d", 0, 0, 0.5], ["Ge", "2g", 0, 0.5, 0.8731]], "relaxed_in": "r²SCAN", "starting_structure": "a calculated one from the Alexandria database"}, "ground_state": {"method": "r²SCAN", "program": "our DFT code", "energy_above_hull_meV_per_atom": 35, "magnetic_order": "none"}, "run_times": {"this_property": ["Our DFT code, r²SCAN single point with Bader charges (10 atoms, 432 k-points): 45 s on 4 vCPUs (AMD EPYC)."]}}